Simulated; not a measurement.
{"formula": "BaAg2AsTe4", "space_group": "I222", "property": "plasma frequency and Fermi velocity", "method": {"name": "r²SCAN+rVV10", "program": "The DFT code and BoltzTraP2 26.3.1", "known_error": "In our tests on 28 metals, its plasma frequencies missed the measured ones by 13% in the median and were mostly too high, most of all in the magnets Fe and FeSn, at 1.7 and 2.6 times the measured."}, "notes": ["BoltzTraP2 interpolated the bands from 343 irreducible k-points. The sums over the Fermi surface are at 300 K, without spin–orbit coupling. The plasma frequency is Drude's, unscreened. All electrons are taken to have one mean free path λ, which isn't calculated. Correlations that make electrons heavier are left out."], "values": {"plasma_frequency_eV": 2.18, "rms_fermi_velocity_1e5_m_per_s": 3.77, "resistivity_times_mean_free_path_1e-16_ohm_m2": 41.0, "lowest_plasma_frequency_eV": 1.97, "highest_plasma_frequency_eV": 2.33, "resistivity_times_mean_free_path_along_best_axis_1e-16_ohm_m2": 37.9, "resistivity_times_mean_free_path_along_worst_axis_1e-16_ohm_m2": 44.7}, "structure": {"cell": {"a": 7.488, "b": 7.873, "c": 8.696}, "sites": [["Ag", "4i", 0, 0, 0.3311], ["Ba", "2b", 0.5, 0, 0], ["As", "2d", 0, 0.5, 0], ["Te", "8k", 0.2037, 0.2975, 0.1771]], "relaxed_in": "r²SCAN+rVV10", "starting_structure": "a calculated one from the Alexandria database"}, "ground_state": {"method": "r²SCAN+rVV10", "program": "dft", "energy_above_hull_meV_per_atom": 97, "magnetic_order": "none"}, "notes_on_the_results": {"notes": ["The plasma frequency is 2.33 eV along b, 2.23 along a and 1.97 along c, with a root mean square of 2.18. On their own k-mesh, these sums have 0.41 states per eV and atom at the Fermi level.", "The resistivity times λ is 37.9 × 10⁻¹⁶ Ω m² along b, 41.1 along a and 44.7 along c, with a harmonic mean of 41.0."]}, "run_times": {"this_property": ["r²SCAN+rVV10 single point with band energies, 5 runs (8 atoms, 192 k-points): from 6 s (bands at 58 k-points) to 34 s (bands at 320 k-points) on 16 vCPUs, summing to 1.9 min.", "BoltzTraP2, band interpolation and Boltzmann transport, 3 runs (8 atoms, 2 bands): from 2 s (58 irreducible k-points) to 2 s (343 irreducible k-points) on 4 vCPUs (AMD EPYC), summing to 6 s.", "Together these used 31 vCPU-minutes."]}}